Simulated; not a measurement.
{"formula": "Cs4AmO6", "space_group": "R-3c", "property": "relaxed structure and formation energy", "method": {"name": "r²SCAN", "program": "dft", "known_error": "On compounds of Pa to Cm in our tests, with or without rVV10, it missed over 50 measured formation enthalpies by 0.07 to 0.08 eV per atom and 147 volumes by 2.2% on average."}, "notes": ["DFT took every step of the relaxation. No distortion of lower symmetry was looked for, except any that an order of spins or orbitals brings, so the crystal may be unstable against one.", "The values with spin–orbit coupling rest on a further run, with no atom moved and the spins started along c. All the others leave it out. With Pa to Cm we haven't tested the coupling's effect on the formation energy against measurement, and it can differ much between functionals and between programs.", "The hull is built from a list of measured and predicted phases of these elements, in the same method. Most of those were relaxed by a learned potential and then loosely by DFT, which in a few left the potential's cell as it was.", "In our tests the cohesive energies of Th to Cm missed by up to 1 eV per atom.", "The density takes Am's mass number as 243.", "A label such as Cs1 counts that element's sites, in the structure's order.", "The formation energy is relative to bcc Cs, distorted double hcp Am (antiferromagnetic in r²SCAN, unlike the real metal) and O₂ molecules.", "Our list of phases has no other structure of this formula, so none was compared.", "Nearly all the compounds of Am from which the hull is built are copies of like elements' compounds, so a missing competing phase is likelier than usual.", "A partly filled 5f shell has several states in r²SCAN, and a calculation can end in one that is up to 0.1 eV per atom above the lowest, with another gap and another ranking of the magnetic orders. In our tests against measurement, r²SCAN bound trivalent americium too weakly, by about 0.8 eV for each Am atom, and tetravalent by 0.4. So it can make americium divalent where it really isn't.", "The moments on americium are the spins alone, without the orbital moment. In trivalent americium, the usual kind, the orbital moment cancels the spin, so americium may really have no moment.", "Americium has no stable isotope, so this crystal is radioactive.", "With spin–orbit coupling a gap in r²SCAN is usually too narrow, so it needn't be nearer the real one than the gap without.", "r²SCAN can choose the wrong magnetic order, or give one to a crystal that really has none."], "caution": "Some of these results are doubtful; see the notes after them.", "values": {"formation_energy_eV_per_atom": -1.772, "energy_above_hull_meV_per_atom": 7, "cohesive_energy_eV_per_atom": 3.78, "band_gap_eV": 1.49, "gap_is_direct": false, "least_direct_gap_eV": 1.54, "density_g_per_cm3": 5.47, "volume_Å3_per_atom": 24.05, "magnetic_order": "ferromagnetic", "kind_of_order_is_decided_in_this_method": false, "net_moment_μB_per_formula_unit": 1.0, "formation_energy_with_spin_orbit_eV_per_atom": -1.881, "band_gap_with_spin_orbit_eV": 0.9, "dimensions_of_bonding": 3, "is_polar": false, "nearest_neighbours_Å": {"Am–O": 1.96, "Cs–O": 2.98}, "neighbours": {"Cs1": "6 O at 2.98 Å", "Cs2": "8 O at 3.10 to 3.46 Å", "Am": "6 O at 1.96 Å [AmO₆ octahedron]", "O": "1 Am at 1.96 Å and 5 Cs at 2.98 to 3.46 Å"}, "shortest_distances_of_other_pairs_Å": {"Cs–Am": 3.65, "Cs–Cs": 3.98}, "lowest_mixture_of_other_formulas": [{"formula": "Cs5AmO6", "space_group": "C2/m", "share_of_atoms": 0.545, "formation_energy_eV_per_atom": -1.786, "structure_is_by_analogy": true}, {"formula": "Cs2AmO4", "space_group": "I4/mmm", "share_of_atoms": 0.318, "formation_energy_eV_per_atom": -2.118, "structure_is_by_analogy": true}, {"formula": "CsO2", "space_group": "C2/c", "share_of_atoms": 0.136, "formation_energy_eV_per_atom": -0.957, "structure_is_from": "our own calculations"}], "energy_above_that_mixture_meV_per_atom": 7}, "structure": {"cell": {"a": 11.207, "c": 14.593}, "sites": [["Cs", "6a", 0, 0, 0.25], ["Cs", "18e", 0.3547, 0, 0.25], ["Am", "6b", 0, 0, 0], ["O", "36f", 0.0106, 0.1478, 0.4223]], "relaxed_in": "r²SCAN", "before_relaxation": {"source": "a guess, made by putting other elements into another crystal's structure, with its cell estimated from like compounds, by learned potentials and a fit to DFT's volumes", "left_out_as_compressed": true, "compared_with": "the relaxed cell, which is over 3% larger"}}, "notes_on_the_results": {"notes": ["The lowest orders that were compared lie within 1 meV per magnetic atom of each other, so in this method the crystal would order only below about 10 K, if at all, unless other pairs of spins couple more strongly.", "The relaxed crystal is itself among the listed phases, one built by analogy with a form of Cs₄PuO₆.", "The magnetic order is undecided, since the lowest states are too close to rank with confidence.", "The gap depends on the order: in r²SCAN and on the same k-points, another state, with opposed spins and no net moment, has a gap that is 0.07 eV wider.", "The band gap runs from the top of the valence bands at Γ in the minority spin to the bottom of the conduction bands at the zone-boundary point k = (0, 0.5, 1) in the other. The least direct gap within one spin lies at Γ. r²SCAN puts the filled 5f levels of americium too high and the empty ones too low, so the real gap may be much wider than r²SCAN's, as it was by 1.5 to 2 eV in our tests of three dioxides. Here k is in the reciprocal axes of the conventional cell."]}, "run_times": {"relaxation_and_ground_state": ["r²SCAN single point, 5 runs (22 atoms): from 15 s (3×3×3 k-mesh, light settings) to 73 s (3×3×3 k-mesh, spin-polarised) on 4 vCPUs (Intel Xeon), summing to 4.0 min.", "r²SCAN single point, 10 runs (spin-polarised): from 16 s (22 atoms, 3×3×3 k-mesh, light settings) to 3.6 min (44 atoms, 8 k-points, light settings) on 16 vCPUs, summing to 12 min.", "r²SCAN relaxation (22 atoms, 3×3×3 k-mesh, spin-polarised, 6 steps): 77 s on 16 vCPUs (Intel Xeon).", "r²SCAN single point with band energies, 3 runs (22 atoms, spin-polarised): from 21 s (108 k-points, bands at 9 k-points) to 97 s (108 k-points, bands at 27 k-points) on 16 vCPUs, summing to 2.7 min.", "r²SCAN+SOC single point with band energies, 2 runs (22 atoms, 3×3×3 k-mesh): 67 s (bands at 10 k-points) and 12 min (with a search for the band edges over many further k-points) on 16 vCPUs (AMD EPYC).", "Together these used 7.8 vCPU-hours."]}}